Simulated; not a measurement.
{"formula": "KNaSrCl4", "space_group": "Imma", "property": "band gap", "method": {"name": "HSE06, without phonons or spin–orbit coupling, but for the values that name the coupling", "program": "dft"}, "caution": "The crystal's structure or ground state is in some doubt; see the notes after the results.", "structure": {"cell": {"a": 9.447, "b": 9.117, "c": 9.539}, "sites": [["K", "4e", 0, 0.25, 0.5848], ["Na", "4c", 0.25, 0.25, 0.25], ["Sr", "4a", 0, 0, 0], ["Cl", "8h", 0, 0.0597, 0.2922], ["Cl", "8i", 0.1882, 0.25, -0.0307]], "relaxed_in": "r²SCAN+rVV10", "starting_structure": "a calculated one from the Alexandria database"}, "values": {"band_gap_eV": 6.15, "gap_type": "direct", "valence_top_at": "Γ", "conduction_bottom_at": "Γ", "least_direct_gap_eV": 6.15, "band_gap_with_spin_orbit_eV": 6.15}, "ground_state": {"method": "r²SCAN+rVV10", "program": "dft", "energy_above_hull_meV_per_atom": 69, "band_gap_eV": 5.36, "magnetic_order": "none"}, "notes_on_the_results": {"notes": ["Spin–orbit coupling doesn't change the gap in r²SCAN on this structure, and so is taken not to change HSE06's.", "The remaining notes are on the crystal's structure and ground state.", "The crystal's relaxation moved far from the starting structure."], "on_the_method": {"known_error": "In our tests on 19 halides to which it gave over 6 eV, HSE06 was 2 eV narrower than the measured gap on average."}}, "run_times": {"this_property": ["HSE06 single point with band energies (14 atoms, 16 k-points, bands at 5 k-points): 21 s on 16 vCPUs (Intel Xeon).", "r²SCAN single point, 2 runs (14 atoms): 12 s (3×3×3 k-mesh) and 19 s (96 k-points) on 4 vCPUs (Intel Xeon).", "r²SCAN single point with band energies (14 atoms, 3×3×3 k-mesh, bands at 55 k-points): 13 s on 16 vCPUs (Intel Xeon).", "r²SCAN single point with band energies (14 atoms, 3×3×3 k-mesh, bands at 18 k-points): 15 s on 4 vCPUs (Intel Xeon).", "r²SCAN+SOC single point with band energies (14 atoms, 3×3×3 k-mesh, with a search for the band edges over many further k-points): 7 s on 16 vCPUs (AMD EPYC).", "Together these used 14 vCPU-minutes.", "Of these, the runs added for a study of the band edges with spin–orbit coupling (methods run: r²SCAN, r²SCAN+SOC) used 8.4 vCPU-minutes.", "A calculation may also rest on runs that weren't added for it."]}}